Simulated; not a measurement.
{"material": "amorphous C₅₈H₂₈Si₁₄ at 1.901 g/cm³", "family": "covalent amorphous films", "design": {"base": "C", "second": "H", "second_percent": 28, "third": "Si", "third_percent": 14, "fourth": null, "fourth_percent": 0, "packing": 74}, "nominal_atomic_percent": {"C": 58.0, "H": 28.0, "Si": 14.0}, "method": "One cell of this glass, which learned potentials quenched from the melt and DFT then relaxed. One cell's values scatter about the glass's. Springs hindered gas molecules from forming while it was hot, and where there is Si they also hinder any O from bonding to C or H. The density is an input. So fast a quench leaves far more dangling bonds than a real film has, and the composition may really crystallise or unmix. VASP then calculated the cells in r²SCAN+rVV10 at one k-point, without spin. A cell counts as relaxed if no force is over 0.15 eV/Å. A learned potential proposes how the ions follow a strain or a field, and directions in which it slides are pinned. That can leave one cell's modulus a fifth too high. The moduli are Voigt's averages, an upper bound. Neighbours are counted within 0.4 Å of the sum of their covalent radii but not across four-membered rings, and their means are over the atoms other than hydrogen. The mean bond length averages each kind of bond's median, and leaves out bonds to hydrogen. The formation energy is from the elements' crystals and molecules, whose runs had their own cutoff and k-meshes, with no correction. The electrons' responses are plain r²SCAN's. The spectrum is of independent electrons on a finer mesh, with the empty bands raised by HSE06's shift. The index is at 633 nm, from ε∞ in a finite field, with that spectrum's dispersion. A defect's absorption can pull a cell's index below √ε∞.", "check_against_measurements": {"summary": "Against measurements on deposited films, at their measured densities, this method's mean error, and its root-mean-square error in a change, were: Young's modulus 15% high and 31% (9 cases, and 4 with no value); index 31% high and 76% (10 cases, and 7 with no value); dielectric constant κ 4% low and 23% (13 cases, and 1 with no value). Over amorphous materials of all sorts, they were 1% high and 2% for 50 bond lengths, and 1% high and 13% for 53 coordination numbers. The index did no better than predicting no change. No formation energy or thermal conductivity was compared.", "properties": {"Young's modulus": {"bar": "missed, with an error in a change of 31%, against a bar of 22% and 143% for predicting no change", "least_change_taken_as_resolved": "37%"}, "dielectric constant κ": {"bar": "missed, with an error in a change of 23%, against a bar of 15% and 40% for predicting no change", "least_change_taken_as_resolved": "27%"}, "mean bond length": {"bar": "missed, with an error in a change of 2.7% among films, against a bar of 2% and 22% for predicting no change", "least_change_taken_as_resolved": "4%"}, "mean coordination number": {"bar": "missed, with an error in a change of 13% (15% among films), against a bar of 10% and 69% for predicting no change", "least_change_taken_as_resolved": "17%"}}, "failed": {"refractive index": "an error in a change of 76%, against a bar of 3.5% and 18% for predicting no change"}}, "atoms_in_the_cell": {"C": 71, "H": 34, "Si": 17}, "density_g_per_cm3": 1.901, "youngs_modulus_gpa": 124.429, "mean_coordination": 3.364, "mean_bond_length_angstrom": 1.668, "formation_energy_ev_per_atom": 0.273, "pressure_gpa": -0.984, "bulk_modulus_gpa": 85.004, "shear_modulus_gpa": 49.532, "hse06_gap_between_levels_at_gamma_ev": 0.684, "failures": ["It gave no response to a field. Its gap in r²SCAN is under 0.25 eV, which is too narrow for a finite field."], "structure_from_the_learned_potential": {"cubic_cell_side_angstrom": 10.603, "positions_angstrom": {"C": [[8.69, 10.451, 2.554], [9.162, 4.773, 1.697], [1.451, 5.989, 9.866], [0.797, 3.809, 1.796], [7.215, 10.377, 5.895], [1.016, 5.576, 4.339], [5.414, 4.675, 10.389], [1.737, 1.404, 10.141], [1.202, 3.831, 8.73], [6.539, 0.918, 2.912], [10.351, 0.026, 10.519], [8.615, 3.568, 1.268], [0.589, 2.572, 8.358], [2.732, 3.836, 8.734], [3.249, 3.399, 10.106], [5.583, 8.761, 5.124], [0.03, 8.798, 5.413], [0.581, 5.003, 9.229], [2.548, 2.344, 0.167], [9.209, 9.855, 0.283], [1.622, 1.414, 8.593], [4.372, 3.847, 0.211], [5.839, 2.251, 3.12], [5.006, 6.033, 6.889], [6.65, 2.251, 6.161], [6.235, 6.611, 6.498], [9.799, 5.302, 8.952], [8.88, 3.277, 7.597], [9.258, 6.61, 9.154], [8.946, 7.095, 5.531], [3.566, 7.135, 9.992], [7.092, 5.897, 1.177], [5.619, 5.296, 9.166], [2.744, 2.306, 1.682], [2.79, 6.166, 9.406], [10.483, 4.781, 2.276], [0.885, 0.619, 0.442], [6.602, 4.681, 0.641], [8.208, 4.015, 5.44], [3.831, 5.994, 6.021], [7.449, 1.087, 5.629], [7.856, 0.642, 3.333], [9.884, 2.316, 7.915], [9.869, 0.632, 5.065], [4.726, 5.435, 8.111], [10.558, 7.589, 0.421], [3.242, 5.253, 8.28], [5.826, 9.867, 6.182], [6.973, 2.097, 0.187], [8.249, 9.405, 5.576], [8.373, 5.918, 1.694], [9.609, 9.775, 5.373], [1.448, 6.172, 6.7], [8.523, 1.275, 4.551], [7.918, 8.036, 5.566], [8.71, 8.895, 9.861], [0.063, 5.652, 3.317], [6.499, 7.654, 5.655], [7.191, 8.816, 10.124], [9.53, 7.604, 10.036], [7.015, 9.107, 1.058], [7.83, 3.225, 6.45], [5.59, 1.392, 0.442], [2.704, 5.691, 6.923], [1.971, 3.438, 2.367], [10.299, 7.431, 5.487], [0.798, 6.392, 5.465], [8.936, 4.55, 8.128], [1.132, 6.915, 0.302], [8.366, 9.771, 1.39], [7.34, 3.483, 0.737]], "H": [[0.928, 9.194, 8.49], [8.427, 6.84, 8.493], [10.483, 8.313, 1.221], [6.767, 7.863, 9.812], [9.636, 1.272, 7.759], [7.768, 1.45, 0.552], [9.204, 2.662, 1.352], [9.752, 10.569, 2.73], [8.714, 2.322, 4.343], [5.942, 3.075, 8.567], [8.653, 6.066, 5.542], [9.882, 6.374, 3.474], [3.199, 9.929, 8.397], [5.978, 0.686, 8.352], [10.321, 0.15, 9.44], [7.109, 6.245, 7.015], [7.601, 4.169, 4.554], [6.101, 9.127, 4.224], [5.108, 0.08, 6.051], [7.143, 2.153, 9.716], [8.879, 9.233, 8.831], [6.629, 3.014, 3.02], [3.602, 6.95, 5.527], [8.091, 5.139, 7.819], [10.052, 1.179, 5.995], [5.669, 9.448, 7.178], [8.773, 6.842, 2.084], [4.54, 7.392, 9.612], [9.201, 4.442, 5.432], [0.854, 6.423, 7.565], [6.692, 9.598, 9.544], [0.505, 3.332, 0.867], [5.032, 1.235, 10.124], [6.614, 5.693, 9.025]], "Si": [[3.807, 8.664, 4.298], [4.393, 5.015, 4.403], [2.822, 7.609, 0.977], [5.764, 10.509, 1.548], [5.206, 2.779, 4.828], [6.205, 7.454, 1.696], [4.627, 2.545, 1.575], [1.846, 0.688, 2.109], [1.834, 10.199, 7.878], [1.795, 9.487, 5.514], [3.127, 2.296, 7.671], [4.244, 6.841, 2.816], [1.153, 0.77, 4.374], [2.29, 4.206, 4.042], [5.55, 1.954, 7.724], [2.778, 2.319, 5.342], [3.558, 9.646, 2.104]]}}, "structure_relaxed_by_dft": {"cubic_cell_side_angstrom": 10.603, "positions_angstrom": {"C": [[8.689, 10.422, 2.548], [9.17, 4.752, 1.706], [1.405, 5.974, 9.871], [0.816, 3.81, 1.8], [7.225, 10.399, 5.906], [1.03, 5.589, 4.342], [5.412, 4.721, 10.392], [1.736, 1.417, 10.138], [1.189, 3.798, 8.736], [6.522, 0.91, 2.898], [10.377, 10.573, 10.482], [8.627, 3.556, 1.244], [0.594, 2.548, 8.345], [2.732, 3.844, 8.734], [3.245, 3.437, 10.109], [5.587, 8.792, 5.137], [0.041, 8.81, 5.417], [0.56, 4.962, 9.288], [2.543, 2.369, 0.158], [9.219, 9.851, 0.244], [1.635, 1.406, 8.58], [4.36, 3.895, 0.224], [5.832, 2.27, 3.086], [4.992, 6.064, 6.901], [6.636, 2.275, 6.147], [6.232, 6.634, 6.505], [9.778, 5.266, 8.985], [8.867, 3.227, 7.626], [9.264, 6.598, 9.151], [8.945, 7.104, 5.509], [3.51, 7.135, 9.995], [7.108, 5.888, 1.191], [5.607, 5.377, 9.192], [2.75, 2.318, 1.681], [2.747, 6.17, 9.399], [10.489, 4.766, 2.294], [0.884, 0.627, 0.424], [6.618, 4.687, 0.622], [8.259, 4.018, 5.47], [3.832, 5.99, 5.995], [7.437, 1.101, 5.611], [7.84, 0.638, 3.309], [9.875, 2.271, 7.908], [9.861, 0.656, 5.037], [4.712, 5.481, 8.121], [10.523, 7.581, 0.467], [3.225, 5.265, 8.28], [5.833, 9.883, 6.21], [6.981, 2.077, 0.181], [8.262, 9.419, 5.578], [8.388, 5.899, 1.717], [9.617, 9.789, 5.365], [1.441, 6.188, 6.706], [8.51, 1.287, 4.52], [7.926, 8.057, 5.577], [8.689, 8.874, 9.843], [0.057, 5.64, 3.331], [6.5, 7.675, 5.665], [7.174, 8.808, 10.118], [9.505, 7.59, 10.051], [7.03, 9.111, 1.048], [7.834, 3.216, 6.456], [5.585, 1.384, 0.411], [2.694, 5.7, 6.916], [1.988, 3.447, 2.379], [10.298, 7.441, 5.474], [0.792, 6.4, 5.459], [8.9, 4.504, 8.189], [1.093, 6.913, 0.321], [8.386, 9.753, 1.377], [7.347, 3.479, 0.707]], "H": [[0.956, 9.169, 8.44], [8.46, 6.838, 8.458], [10.42, 8.267, 1.299], [6.736, 7.854, 9.808], [9.659, 1.227, 7.698], [7.759, 1.438, 0.601], [9.223, 2.648, 1.303], [9.75, 10.549, 2.75], [8.692, 2.344, 4.319], [5.965, 3.108, 8.576], [8.646, 6.072, 5.474], [9.852, 6.336, 3.509], [3.23, 9.902, 8.432], [6.004, 0.716, 8.359], [10.415, 0.003, 9.394], [7.107, 6.226, 6.995], [7.68, 4.197, 4.566], [6.096, 9.166, 4.231], [5.102, 0.093, 6.096], [7.191, 2.079, 9.711], [8.862, 9.183, 8.801], [6.618, 3.036, 2.948], [3.587, 6.951, 5.504], [8.031, 5.076, 7.906], [10.047, 1.208, 5.969], [5.691, 9.45, 7.206], [8.793, 6.821, 2.125], [4.502, 7.363, 9.631], [9.252, 4.452, 5.51], [0.835, 6.439, 7.57], [6.675, 9.597, 9.538], [0.537, 3.343, 0.857], [5.011, 1.247, 10.096], [6.588, 5.821, 9.062]], "Si": [[3.82, 8.674, 4.3], [4.42, 5.036, 4.377], [2.806, 7.584, 1.008], [5.749, 10.503, 1.519], [5.217, 2.8, 4.786], [6.303, 7.448, 1.801], [4.63, 2.546, 1.549], [1.854, 0.693, 2.075], [1.878, 10.19, 7.868], [1.805, 9.516, 5.511], [3.143, 2.303, 7.667], [4.301, 6.851, 2.843], [1.145, 0.796, 4.345], [2.31, 4.238, 4.043], [5.561, 1.981, 7.729], [2.771, 2.348, 5.345], [3.539, 9.644, 2.112]]}}, "run_times": ["melt and quenches on learned NEPs in LAMMPS, and an anneal on PET-MAD-S 1.6, 6 runs (121 to 122 atoms): 3,787 to 4,012 s each on 4 vCPUs (Intel Xeon).", "r²SCAN+rVV10 relaxation in VASP, 6 runs (121 to 122 atoms): 364 to 832 s each on 16 vCPUs (AMD EPYC, Intel Xeon).", "r²SCAN response to a field in VASP, with no result, 3 runs: 60 to 100 s each on 16 vCPUs (AMD EPYC).", "r²SCAN+rVV10 elastic constants in VASP, 6 runs (121 to 122 atoms): 551 to 1,011 s each on 16 vCPUs (AMD EPYC, Intel Xeon).", "HSE06 levels in VASP, 4 runs (121 to 122 atoms): 61 to 120 s each on 16 vCPUs (AMD EPYC, Intel Xeon).", "r²SCAN optical spectrum in VASP, 4 runs (121 to 122 atoms): 255 to 801 s each on 16 vCPUs (AMD EPYC, Intel Xeon).", "r²SCAN response to a field in VASP (121 atoms): 2,108 s on 16 vCPUs (AMD EPYC).", "a step, with no result: 7,237 s on 16 vCPUs (AMD EPYC).", "r²SCAN+rVV10 force constants in VASP (121 atoms): 781 s on 16 vCPUs (AMD EPYC)."]}